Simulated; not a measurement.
{"material": "VPd₂ on ZnTe(001)", "family": "metallic compounds on III–V and II–VI semiconductors", "design": {"semiconductor": "ZnTe", "face": "(001)", "contact": "VPd2"}, "name": "VPd₂ on ZnTe(001)", "semiconductor": "ZnTe", "semiconductor_face": "(001)", "contact": "VPd2", "contact_structure": "relaxed from COD 1523676", "contact_space_group": "Immm", "spin": "none, so any magnetic order is left out", "terminating_element": null, "segregated_element": null, "method": "Periodic cells of alternating semiconductor and contact, each with two interfaces and its own orientation of the contact, which takes the strain. The learned potential PET-MAD chose each cell's endings and arrangement. Our DFT code then relaxed all but the semiconductor's middle in r²SCAN (PAW, 480 eV). A barrier joins r²SCAN's Fermi level to the bulk's HSE06 band edges through the electrostatic potential in that middle, with spin–orbit coupling in the valence edge. It and the interface energy are means of the cell's two interfaces. The interface energy is against the bulk semiconductor and the strained contact, whose strain energy is the learned potential's, at the chemical potentials given, which are in the middle of any range that is left free, and against the pure element for any added atoms. That with no reservoir has each cell at the potentials that favour it least, of those that the two crystals allow. A relaxation has settled once its forces are under 0.12 eV/Å and the next step promises under 0.03 eV, or once they are under 0.35 eV/Å and two steps have gained under 0.03 eV.", "check_against_measurements": {"summary": "This method failed its comparison with measurements on such contacts. Against 47 published barriers of cleanly laid contacts on III–V crystals, nearly all pure metals and two on an antimony-covered face, it was 0.30 eV off (root mean square), and 0.19 eV too low on average. The difference between two contacts on one crystal was 0.22 eV off, which is worse than the 0.17 eV of predicting none, though the difference between two semiconductors under one metal did beat that. These compounds, the ordered alloys and interface energies are unchecked. So these values are this method's, and aren't known to be a real contact's.", "properties": {}}, "notes": ["every interface is clean and at 0 K; the search lets the outer 3 to 4 Å of each crystal mix, which for a reactive metal can take up most or all of the contact, as that may be only 11 Å thick", "the search is short and can miss the lowest arrangement, and the barriers have no image lowering or band bending", "the k-mesh is shifted to leave out the zone's centre, so states at a band's very edge aren't sampled; a negative barrier means that the Fermi level lies in the band, and its size is rough", "VASP supplied the band edges' small steps from the k-mesh to the true extrema, and the spin–orbit shift", "the comparison with measurements above has no II–VI crystal; in a separate one, electron barriers on ZnS, ZnTe and CdTe were nearly 0.4 eV too low"], "caution": "Some of these results are doubtful; see the notes after them.", "electron_barrier_eV": 1.14, "hole_barrier_eV": 0.82, "hse06_band_gap_eV": 1.96, "interface_energy_J_per_m2": 0.76, "interface_energy_with_no_reservoir_J_per_m2": 1.11, "values_are": "means over the cells", "cells_without_a_result": 0, "barrier_standard_error_eV": 0.08, "barrier_standard_error_is": "from these cells' scatter", "chemical_potentials_against_the_elements_eV": {"Zn": -0.57, "Te": -0.57, "V": -0.42, "Pd": -0.21}, "cells": [{"contact_face": "(101)", "contact_strains_percent": [-0.5, -1.7], "area_angstrom2": 112.2, "formula": "Pd71Te48V28Zn48", "electron_barrier_eV": 1.33, "hole_barrier_eV": 0.63, "interface_energy_J_per_m2": 0.64, "k_mesh": [4, 2, 1], "largest_force_eV_per_angstrom": 0.048, "relaxation_settled": true, "thickest_mixed_layer_angstrom": 1.3, "contact_atoms": 99, "contact_atoms_over_3.6_angstrom_from_the_semiconductors": 56, "structure_from_the_learned_potential": {"lattice_angstrom": [[-8.647, 0.0, 0.0], [-4.324, -12.971, 0.0], [-0.262, -0.545, 36.362]], "species": ["Pd", "Pd", "Pd", "Pd", "Pd", "Pd", "Pd", "V", "V", "V", "V", "V", "V", "V", "Pd", "Pd", "Pd", "Pd", "Pd", "Pd", "Pd", "Pd", "Pd", "Pd", "Pd", "Pd", "Pd", "Pd", "Zn", "Te", "Te", "Zn", "Te", "Te", "Te", "Pd", "Zn", "Zn", "Zn", "Zn", "Te", "Te", "Te", "Te", "Te", "Te", "Zn", "Zn", "Zn", "Zn", "Zn", "Zn", "Te", "Te", "Te", "Te", "Te", "Te", "Zn", "Zn", "Zn", "Zn", "Zn", "Zn", "Te", "Te", "Te", "Te", "Te", "Te", "Zn", "Zn", "Zn", "Zn", "Zn", "Zn", "Te", "Te", "Te", "Te", "Te", "Te", "Zn", "Zn", "Zn", "Zn", "Zn", "Zn", "Te", "Te", "Te", "Te", "Te", "Te", "Zn", "Zn", "Zn", "Zn", "Zn", "Zn", "Te", "Te", "Te", "Te", "Te", "Te", "Zn", "Zn", "Zn", "Zn", "Zn", "Zn", "Te", "Te", "Te", "Te", "Te", "Te", "Zn", "Zn", "Zn", "Zn", "Zn", "Zn", "Te", "Pd", "Pd", "Pd", "Pd", "Pd", "Pd", "Pd", "Pd", "Pd", "Pd", "Pd", "Pd", "Pd", "Pd", "V", "V", "V", "V", "V", "V", "V", "Pd", "Pd", "Pd", "Pd", "Pd", "Pd", "Pd", "Pd", "Pd", "Pd", "Pd", "Pd", "Pd", "Pd", "V", "V", "V", "V", "V", "V", "V", "Pd", "Pd", "Pd", "Pd", "Pd", "Pd", "Pd", "Pd", "Pd", "Pd", "Pd", "Pd", "Pd", "Pd", "V", "V", "V", "V", "V", "V", "V", "Pd", "Pd", "Pd", "Pd", "Pd", "Pd", "Pd"], "cartesian_positions_angstrom": [[-11.088, -9.033, -16.56], [-6.781, -7.187, -16.547], [-6.772, -10.889, -16.531], [-2.443, -5.324, -16.514], [-11.101, -12.734, -16.505], [-6.771, -3.477, -16.482], [-2.451, -1.642, -16.466], [-5.107, -1.62, -15.701], [-5.103, -12.72, -15.716], [-5.126, -9.015, -15.76], [-9.456, -10.866, -15.72], [-9.423, -3.506, -15.689], [-9.449, -7.208, -15.752], [-5.137, -5.368, -15.68], [-3.426, -7.258, -14.857], [-7.788, -8.996, -14.847], [-7.696, -1.595, -14.758], [-7.67, -12.704, -14.749], [-7.633, -5.398, -14.756], [-3.394, -3.554, -14.73], [-11.964, -10.773, -14.762], [-10.238, -12.668, -13.802], [-5.93, -10.686, -13.789], [-1.625, -1.669, -13.75], [-10.222, -5.57, -13.773], [-5.909, -7.434, -13.76], [-5.956, -3.458, -13.696], [-10.233, -8.721, -13.58], [-8.33, -7.17, -13.058], [-4.284, -12.597, -13.0], [-8.579, -3.567, -12.975], [-4.086, -9.06, -13.019], [-4.277, -5.521, -12.97], [-8.576, -10.727, -12.949], [-4.214, -1.623, -12.898], [-11.252, -10.745, -11.767], [-10.527, -6.673, -11.522], [-2.007, -2.191, -11.223], [-6.171, -10.74, -11.232], [-6.312, -2.269, -11.084], [-6.527, -8.434, -10.132], [-10.91, -8.759, -9.999], [-10.82, -12.88, -9.971], [-6.432, -4.539, -9.926], [-2.113, -4.417, -9.868], [-6.446, -12.943, -9.805], [-8.621, -8.678, -8.518], [-4.455, -8.598, -8.466], [-8.543, -4.334, -8.374], [-4.34, -4.334, -8.367], [-8.702, -12.949, -8.366], [-8.565, 0.003, -8.318], [-8.654, -6.532, -6.903], [-8.638, -2.173, -6.859], [-4.322, -6.5, -6.864], [-4.32, -2.157, -6.878], [-8.649, -10.778, -6.894], [-4.33, -10.76, -6.894], [-6.486, -10.809, -5.35], [-6.486, -6.486, -5.35], [-10.809, -10.809, -5.35], [-2.162, -6.486, -5.35], [-2.162, -2.162, -5.35], [-6.486, -2.162, -5.35], [-6.486, -8.647, -3.822], [-6.486, -4.324, -3.822], [-10.809, -8.647, -3.822], [-2.162, -4.324, -3.822], [-2.162, 0.0, -3.822], [-6.486, 0.0, -3.822], [-4.324, -12.971, -2.293], [-4.324, -8.647, -2.293], [-8.647, -12.971, -2.293], [-8.647, -8.647, -2.293], [-8.647, -4.324, -2.293], [-4.324, -4.324, -2.293], [-4.324, -10.809, -0.764], [-4.324, -6.486, -0.764], [-8.647, -10.809, -0.764], [-8.647, -6.486, -0.764], [-8.647, -2.162, -0.764], [-4.324, -2.162, -0.764], [-6.486, -2.162, 0.764], [-10.809, -10.809, 0.764], [-2.162, -2.162, 0.764], [-6.486, -10.809, 0.764], [-6.486, -6.486, 0.764], [-2.162, -6.486, 0.764], [-6.486, 0.0, 2.293], [-10.809, -8.647, 2.293], [-2.162, 0.0, 2.293], [-6.486, -8.647, 2.293], [-6.486, -4.324, 2.293], [-2.162, -4.324, 2.293], [-4.324, -4.324, 3.822], [-8.647, -12.971, 3.822], [-8.647, -4.324, 3.822], [-4.324, -12.971, 3.822], [-4.324, -8.647, 3.822], [-8.647, -8.647, 3.822], [-4.324, -2.162, 5.35], [-8.647, -10.809, 5.35], [-8.647, -2.162, 5.35], [-4.324, -10.809, 5.35], [-4.324, -6.486, 5.35], [-8.647, -6.486, 5.35], [-10.82, -6.542, 6.862], [-2.159, -2.165, 6.958], [-6.488, -6.512, 6.854], [-6.495, -2.16, 6.886], [-10.812, -10.781, 6.854], [-6.496, -10.755, 6.864], [-6.393, -4.341, 8.34], [-10.718, -12.951, 8.342], [-6.457, -8.579, 8.448], [-10.78, -8.717, 8.449], [-2.148, -4.486, 8.488], [-6.474, -12.816, 8.488], [-4.47, -4.039, 10.174], [-4.472, -0.287, 10.177], [-4.498, -7.797, 10.218], [-8.825, -9.503, 10.222], [-4.574, -11.444, 10.253], [-8.897, -5.854, 10.253], [-8.715, -2.162, 10.285], [-7.104, -11.415, 10.942], [-2.78, -5.884, 10.942], [-7.116, -7.662, 10.978], [-11.439, -9.639, 10.979], [-7.083, -4.162, 10.965], [-7.084, -0.162, 10.968], [-2.79, -2.163, 11.002], [-5.314, -2.162, 11.863], [-9.574, -11.4, 11.948], [-5.251, -5.897, 11.944], [-5.313, -9.588, 11.955], [-9.637, -7.709, 11.955], [-0.989, -0.285, 11.996], [-9.634, -4.038, 11.995], [-7.89, -9.58, 12.812], [-3.566, -7.721, 12.811], [-3.589, -0.317, 12.807], [-3.59, -4.012, 12.805], [-12.226, -11.407, 12.862], [-7.902, -5.894, 12.857], [-7.882, -2.165, 12.875], [-6.232, -4.017, 13.645], [-6.232, -0.31, 13.648], [-10.563, -9.569, 13.673], [-6.238, -7.728, 13.672], [-6.242, -11.435, 13.69], [-10.566, -5.862, 13.687], [-1.911, -2.164, 13.712], [-8.74, -7.726, 14.569], [-4.417, -9.573, 14.57], [-8.739, -11.434, 14.564], [-8.725, -0.321, 14.59], [-4.425, -2.166, 14.541], [-8.724, -4.011, 14.588], [-4.415, -5.867, 14.562], [-2.731, -7.722, 15.459], [-7.055, -9.58, 15.46], [-11.372, -11.439, 15.456], [-2.732, -0.323, 15.463], [-7.038, -2.168, 15.482], [-2.734, -4.013, 15.458], [-7.048, -5.865, 15.453], [-5.377, -7.717, 16.312], [-9.7, -9.579, 16.31], [-5.375, -11.44, 16.33], [-5.374, -0.324, 16.32], [-1.054, -2.168, 16.347], [-5.375, -4.011, 16.322], [-9.701, -5.86, 16.328], [-7.896, -7.715, 17.184], [-3.572, -9.58, 17.184], [-7.898, -11.447, 17.187], [-7.894, -0.324, 17.212], [-3.577, -2.171, 17.216], [-7.893, -4.013, 17.216], [-3.574, -5.858, 17.191], [-10.542, -7.717, 18.043], [-6.22, -9.585, 18.04], [-10.542, -11.448, 18.038], [-1.904, -0.325, 18.077], [-6.22, -2.171, 18.091], [-1.905, -4.02, 18.071], [-6.227, -5.859, 18.045], [-4.539, -7.706, 18.925], [-8.855, -9.589, 18.917], [-4.522, -11.435, 18.97], [-4.528, -0.313, 18.986], [-8.862, -2.173, 18.993], [-4.535, -4.031, 18.99], [-8.848, -5.864, 18.975]]}, "structure_relaxed_in_r2scan": {"lattice_angstrom": [[-8.647, 0.0, 0.0], [-4.324, -12.971, 0.0], [-0.289, -0.543, 36.337]], "species": ["Pd", "Pd", "Pd", "Pd", "Pd", "Pd", "Pd", "V", "V", "V", "V", "V", "V", "V", "Pd", "Pd", "Pd", "Pd", "Pd", "Pd", "Pd", "Pd", "Pd", "Pd", "Pd", "Pd", "Pd", "Pd", "Zn", "Te", "Te", "Zn", "Te", "Te", "Te", "Pd", "Zn", "Zn", "Zn", "Zn", "Te", "Te", "Te", "Te", "Te", "Te", "Zn", "Zn", "Zn", "Zn", "Zn", "Zn", "Te", "Te", "Te", "Te", "Te", "Te", "Zn", "Zn", "Zn", "Zn", "Zn", "Zn", "Te", "Te", "Te", "Te", "Te", "Te", "Zn", "Zn", "Zn", "Zn", "Zn", "Zn", "Te", "Te", "Te", "Te", "Te", "Te", "Zn", "Zn", "Zn", "Zn", "Zn", "Zn", "Te", "Te", "Te", "Te", "Te", "Te", "Zn", "Zn", "Zn", "Zn", "Zn", "Zn", "Te", "Te", "Te", "Te", "Te", "Te", "Zn", "Zn", "Zn", "Zn", "Zn", "Zn", "Te", "Te", "Te", "Te", "Te", "Te", "Zn", "Zn", "Zn", "Zn", "Zn", "Zn", "Te", "Pd", "Pd", "Pd", "Pd", "Pd", "Pd", "Pd", "Pd", "Pd", "Pd", "Pd", "Pd", "Pd", "Pd", "V", "V", "V", "V", "V", "V", "V", "Pd", "Pd", "Pd", "Pd", "Pd", "Pd", "Pd", "Pd", "Pd", "Pd", "Pd", "Pd", "Pd", "Pd", "V", "V", "V", "V", "V", "V", "V", "Pd", "Pd", "Pd", "Pd", "Pd", "Pd", "Pd", "Pd", "Pd", "Pd", "Pd", "Pd", "Pd", "Pd", "V", "V", "V", "V", "V", "V", "V", "Pd", "Pd", "Pd", "Pd", "Pd", "Pd", "Pd"], "cartesian_positions_angstrom": [[-11.084, -9.027, -16.553], [-6.775, -7.175, -16.539], [-6.769, -10.878, -16.526], [-2.441, -5.332, -16.508], [-11.098, -12.724, -16.506], [-6.77, -3.471, -16.478], [-2.462, -1.637, -16.466], [-5.106, -1.615, -15.705], [-5.111, -12.715, -15.746], [-5.12, -9.006, -15.786], [-9.452, -10.861, -15.729], [-9.427, -3.498, -15.714], [-9.436, -7.202, -15.76], [-5.13, -5.363, -15.697], [-3.426, -7.271, -14.835], [-7.778, -8.978, -14.859], [-7.676, -1.589, -14.751], [-7.661, -12.688, -14.751], [-7.629, -5.394, -14.754], [-3.372, -3.556, -14.723], [-11.979, -10.77, -14.775], [-10.247, -12.64, -13.785], [-5.931, -10.674, -13.803], [-1.636, -1.652, -13.756], [-10.22, -5.582, -13.787], [-5.907, -7.46, -13.74], [-5.954, -3.452, -13.693], [-10.216, -8.725, -13.603], [-8.325, -7.171, -13.046], [-4.269, -12.6, -13.051], [-8.58, -3.558, -13.014], [-4.074, -9.053, -13.001], [-4.291, -5.524, -13.018], [-8.572, -10.702, -12.975], [-4.218, -1.6, -12.934], [-11.278, -10.73, -11.74], [-10.486, -6.665, -11.515], [-2.023, -2.184, -11.228], [-6.161, -10.721, -11.254], [-6.313, -2.304, -11.105], [-6.55, -8.437, -10.12], [-10.944, -8.738, -10.002], [-10.81, -12.909, -9.989], [-6.44, -4.549, -9.908], [-2.112, -4.414, -9.874], [-6.441, -12.936, -9.818], [-8.644, -8.684, -8.522], [-4.476, -8.596, -8.467], [-8.548, -4.325, -8.369], [-4.342, -4.336, -8.374], [-8.703, -12.963, -8.381], [-8.555, 0.003, -8.336], [-8.658, -6.533, -6.898], [-8.636, -2.168, -6.852], [-4.322, -6.499, -6.858], [-4.319, -2.161, -6.873], [-8.654, -10.787, -6.894], [-4.329, -10.761, -6.89], [-6.486, -10.809, -5.35], [-6.486, -6.486, -5.35], [-10.809, -10.809, -5.35], [-2.162, -6.486, -5.35], [-2.162, -2.162, -5.35], [-6.486, -2.162, -5.35], [-6.486, -8.647, -3.822], [-6.486, -4.324, -3.822], [-10.809, -8.647, -3.822], [-2.162, -4.324, -3.822], [-2.162, 0.0, -3.822], [-6.486, 0.0, -3.822], [-4.324, -12.971, -2.293], [-4.324, -8.647, -2.293], [-8.647, -12.971, -2.293], [-8.647, -8.647, -2.293], [-8.647, -4.324, -2.293], [-4.324, -4.324, -2.293], [-4.324, -10.809, -0.764], [-4.324, -6.486, -0.764], [-8.647, -10.809, -0.764], [-8.647, -6.486, -0.764], [-8.647, -2.162, -0.764], [-4.324, -2.162, -0.764], [-6.486, -2.162, 0.764], [-10.809, -10.809, 0.764], [-2.162, -2.162, 0.764], [-6.486, -10.809, 0.764], [-6.486, -6.486, 0.764], [-2.162, -6.486, 0.764], [-6.486, 0.0, 2.293], [-10.809, -8.647, 2.293], [-2.162, 0.0, 2.293], [-6.486, -8.647, 2.293], [-6.486, -4.324, 2.293], [-2.162, -4.324, 2.293], [-4.324, -4.324, 3.822], [-8.647, -12.971, 3.822], [-8.647, -4.324, 3.822], [-4.324, -12.971, 3.822], [-4.324, -8.647, 3.822], [-8.647, -8.647, 3.822], [-4.324, -2.162, 5.35], [-8.647, -10.809, 5.35], [-8.647, -2.162, 5.35], [-4.324, -10.809, 5.35], [-4.324, -6.486, 5.35], [-8.647, -6.486, 5.35], [-10.825, -6.513, 6.869], [-2.158, -2.166, 6.946], [-6.491, -6.521, 6.861], [-6.504, -2.163, 6.901], [-10.815, -10.775, 6.861], [-6.502, -10.786, 6.87], [-6.42, -4.36, 8.349], [-10.746, -12.938, 8.349], [-6.48, -8.595, 8.448], [-10.801, -8.703, 8.45], [-2.149, -4.465, 8.499], [-6.475, -12.838, 8.498], [-4.474, -4.057, 10.162], [-4.474, -0.271, 10.16], [-4.492, -7.817, 10.208], [-8.815, -9.487, 10.213], [-4.531, -11.465, 10.276], [-8.854, -5.835, 10.274], [-8.72, -2.166, 10.319], [-7.064, -11.428, 10.921], [-2.742, -5.875, 10.921], [-7.071, -7.689, 10.975], [-11.396, -9.614, 10.973], [-7.038, -4.127, 11.0], [-7.038, -0.205, 10.998], [-2.767, -2.165, 10.956], [-5.251, -2.166, 11.903], [-9.546, -11.39, 11.942], [-5.223, -5.913, 11.942], [-5.277, -9.612, 11.964], [-9.601, -7.691, 11.96], [-0.966, -0.309, 12.006], [-9.616, -4.025, 12.005], [-7.857, -9.572, 12.778], [-3.535, -7.737, 12.77], [-3.561, -0.299, 12.778], [-3.565, -4.034, 12.784], [-12.183, -11.41, 12.857], [-7.862, -5.894, 12.856], [-7.827, -2.165, 12.891], [-6.207, -4.028, 13.661], [-6.205, -0.304, 13.661], [-10.541, -9.566, 13.667], [-6.221, -7.738, 13.669], [-6.219, -11.435, 13.691], [-10.543, -5.871, 13.69], [-1.904, -2.165, 13.72], [-8.721, -7.732, 14.571], [-4.398, -9.562, 14.569], [-8.72, -11.433, 14.561], [-8.707, -0.323, 14.587], [-4.411, -2.164, 14.547], [-8.71, -4.006, 14.586], [-4.397, -5.871, 14.557], [-2.71, -7.715, 15.489], [-7.035, -9.584, 15.487], [-11.363, -11.431, 15.478], [-2.726, -0.322, 15.482], [-7.034, -2.165, 15.516], [-2.727, -4.013, 15.482], [-7.042, -5.867, 15.476], [-5.378, -7.717, 16.302], [-9.701, -9.576, 16.301], [-5.373, -11.441, 16.32], [-5.377, -0.324, 16.319], [-1.056, -2.167, 16.347], [-5.378, -4.009, 16.316], [-9.702, -5.861, 16.319], [-7.906, -7.712, 17.168], [-3.583, -9.576, 17.167], [-7.912, -11.444, 17.164], [-7.909, -0.323, 17.191], [-3.592, -2.166, 17.194], [-7.908, -4.009, 17.194], [-3.588, -5.854, 17.168], [-10.551, -7.716, 18.036], [-6.229, -9.576, 18.02], [-10.562, -11.439, 18.002], [-1.912, -0.32, 18.06], [-6.226, -2.167, 18.078], [-1.916, -4.018, 18.052], [-6.247, -5.851, 18.006], [-4.555, -7.698, 18.907], [-8.872, -9.585, 18.894], [-4.536, -11.424, 18.946], [-4.542, -0.299, 18.97], [-8.88, -2.17, 18.976], [-4.549, -4.034, 18.972], [-8.862, -5.859, 18.953]]}}, {"contact_face": "(001)", "contact_strains_percent": [3.4, -3.8], "area_angstrom2": 112.2, "formula": "Pd89Te42V33Zn48", "electron_barrier_eV": 1.19, "hole_barrier_eV": 0.77, "interface_energy_J_per_m2": 0.69, "k_mesh": [4, 2, 1], "largest_force_eV_per_angstrom": 0.036, "relaxation_settled": true, "thickest_mixed_layer_angstrom": 1.6, "contact_atoms": 122, "contact_atoms_over_3.6_angstrom_from_the_semiconductors": 71, "structure_from_the_learned_potential": {"lattice_angstrom": [[8.647, 0.0, 0.0], [0.0, 12.971, 0.0], [1.442, -4.445, 37.51]], "species": ["V", "V", "V", "V", "V", "V", "V", "V", "V", "V", "V", "Pd", "Pd", "Pd", "Pd", "Pd", "Pd", "Pd", "Pd", "Pd", "Pd", "Pd", "Pd", "Zn", "Pd", "Zn", "Zn", "Pd", "Pd", "Pd", "Pd", "Pd", "Pd", "Zn", "Zn", "Zn", "Pd", "Pd", "Pd", "Pd", "Te", "Te", "Te", "Te", "Te", "Te", "Zn", "Zn", "Zn", "Zn", "Zn", "Zn", "Te", "Te", "Te", "Te", "Te", "Te", "Zn", "Zn", "Zn", "Zn", "Zn", "Zn", "Te", "Te", "Te", "Te", "Te", "Te", "Zn", "Zn", "Zn", "Zn", "Zn", "Zn", "Te", "Te", "Te", "Te", "Te", "Te", "Zn", "Zn", "Zn", "Zn", "Zn", "Zn", "Te", "Te", "Te", "Te", "Te", "Te", "Zn", "Zn", "Zn", "Zn", "Zn", "Zn", "Te", "Te", "Te", "Te", "Te", "Te", "Zn", "Zn", "Zn", "Zn", "Zn", "Zn", "Te", "Te", "Te", "Te", "Te", "Te", "Pd", "Zn", "Pd", "Zn", "Zn", "Pd", "Zn", "Zn", "Pd", "Pd", "Pd", "Pd", "Pd", "Pd", "Pd", "Pd", "Zn", "Pd", "Pd", "Pd", "Pd", "Pd", "Pd", "Pd", "Pd", "Pd", "Pd", "Pd", "V", "V", "V", "V", "V", "V", "V", "V", "V", "V", "V", "Pd", "Pd", "Pd", "Pd", "Pd", "Pd", "Pd", "Pd", "Pd", "Pd", "Pd", "Pd", "Pd", "Pd", "Pd", "Pd", "Pd", "Pd", "Pd", "Pd", "Pd", "Pd", "V", "V", "V", "V", "V", "V", "V", "V", "V", "V", "V", "Pd", "Pd", "Pd", "Pd", "Pd", "Pd", "Pd", "Pd", "Pd", "Pd", "Pd", "Pd", "Pd", "Pd", "Pd", "Pd", "Pd", "Pd", "Pd", "Pd", "Pd", "Pd"], "cartesian_positions_angstrom": [[8.558, 6.097, -15.554], [0.713, 1.375, -15.565], [1.495, 9.65, -15.535], [6.22, 7.278, -15.437], [3.071, 0.181, -15.474], [3.839, 8.457, -15.431], [2.295, 4.903, -15.457], [6.973, 2.565, -15.438], [4.628, 3.746, -15.438], [5.431, 11.987, -15.42], [7.771, 10.814, -15.416], [5.025, 1.374, -14.184], [2.643, 2.52, -14.183], [0.278, 3.722, -14.184], [4.256, 6.14, -14.156], [5.804, 9.621, -14.147], [1.093, 11.989, -14.167], [8.188, 8.465, -14.142], [1.844, 7.227, -14.132], [7.434, 0.247, -14.139], [3.444, 10.822, -14.124], [6.633, 4.991, -14.113], [2.221, 4.826, -12.776], [1.436, 9.563, -12.742], [7.845, 10.773, -12.742], [8.566, 6.113, -12.724], [0.684, 1.484, -12.728], [4.649, 3.731, -12.71], [2.951, 0.246, -12.714], [5.435, 12.081, -12.668], [3.771, 8.485, -12.681], [7.041, 2.499, -12.684], [6.319, 7.311, -12.567], [4.35, 6.06, -11.601], [5.598, 9.912, -11.543], [4.945, 1.485, -11.529], [3.082, 10.868, -11.324], [2.534, 2.486, -11.246], [1.972, 6.954, -11.26], [0.026, 4.05, -11.174], [6.142, 4.182, -10.307], [6.44, 12.737, -10.113], [2.245, 0.121, -9.978], [6.603, 8.248, -9.9], [2.222, 4.679, -9.791], [2.292, 8.979, -9.707], [8.608, 0.056, -8.544], [8.455, 4.36, -8.541], [4.408, 12.873, -8.434], [0.014, 8.751, -8.348], [4.515, 8.591, -8.341], [4.449, 4.238, -8.26], [4.328, 2.066, -6.867], [4.339, 6.437, -6.834], [4.349, 10.771, -6.846], [-0.032, 2.207, -6.97], [-0.015, 6.494, -6.917], [8.636, 10.92, -6.882], [6.486, 10.809, -5.35], [6.486, 2.162, -5.35], [6.486, 6.486, -5.35], [2.162, 10.809, -5.35], [2.162, 2.162, -5.35], [2.162, 6.486, -5.35], [6.486, 12.971, -3.822], [6.486, 4.324, -3.822], [6.486, 8.647, -3.822], [2.162, 12.971, -3.822], [2.162, 4.324, -3.822], [2.162, 8.647, -3.822], [0.0, 8.647, -2.293], [0.0, 0.0, -2.293], [0.0, 4.324, -2.293], [4.324, 8.647, -2.293], [4.324, 0.0, -2.293], [4.324, 4.324, -2.293], [0.0, 10.809, -0.764], [0.0, 2.162, -0.764], [0.0, 6.486, -0.764], [4.324, 10.809, -0.764], [4.324, 2.162, -0.764], [4.324, 6.486, -0.764], [2.162, 6.486, 0.764], [2.162, 10.809, 0.764], [2.162, 2.162, 0.764], [6.486, 6.486, 0.764], [6.486, 10.809, 0.764], [6.486, 2.162, 0.764], [2.162, 8.647, 2.293], [2.162, 12.971, 2.293], [2.162, 4.324, 2.293], [6.486, 8.647, 2.293], [6.486, 12.971, 2.293], [6.486, 4.324, 2.293], [4.324, 4.324, 3.822], [4.324, 8.647, 3.822], [4.324, 0.0, 3.822], [8.647, 4.324, 3.822], [8.647, 8.647, 3.822], [8.647, 0.0, 3.822], [4.324, 6.486, 5.35], [4.324, 10.809, 5.35], [4.324, 2.162, 5.35], [8.647, 6.486, 5.35], [8.647, 10.809, 5.35], [8.647, 2.162, 5.35], [6.462, 2.131, 6.887], [6.485, 6.528, 6.864], [6.49, 10.774, 6.845], [2.164, 2.122, 6.878], [2.178, 6.541, 6.88], [2.167, 10.841, 6.893], [6.482, 8.627, 8.465], [1.953, 4.356, 8.394], [2.369, 8.709, 8.468], [6.317, 12.877, 8.368], [6.435, 4.336, 8.397], [2.229, 0.033, 8.539], [0.113, 8.722, 9.734], [4.867, 6.195, 9.972], [-0.112, 0.049, 9.742], [4.126, 11.198, 9.948], [3.511, 2.851, 10.002], [8.508, 4.365, 10.046], [7.489, 2.218, 10.833], [8.425, 10.939, 11.096], [5.561, 3.917, 10.946], [2.766, 5.202, 10.933], [2.147, 9.918, 11.079], [6.175, -0.703, 11.019], [6.8, 7.504, 11.118], [1.344, 1.804, 11.141], [4.449, 8.684, 10.273], [3.709, 0.526, 10.983], [0.555, 6.543, 11.111], [2.571, 7.558, 12.444], [1.721, -0.739, 12.455], [5.69, 1.655, 12.533], [4.855, 6.283, 12.522], [3.39, 2.925, 12.547], [0.944, 4.015, 12.559], [4.12, 11.094, 12.506], [7.306, 5.225, 12.528], [6.434, 9.887, 12.447], [0.171, 8.726, 12.544], [8.058, 0.444, 12.566], [3.708, 0.47, 13.776], [1.395, 1.672, 13.796], [2.151, 9.914, 13.79], [4.51, 8.712, 13.808], [6.838, 7.529, 13.798], [6.088, -0.721, 13.811], [2.882, 5.208, 13.816], [5.358, 4.003, 13.832], [8.428, 11.068, 13.897], [7.656, 2.812, 13.893], [0.591, 6.389, 13.917], [1.762, -0.694, 15.142], [3.341, 2.841, 15.183], [0.976, 4.011, 15.206], [2.552, 7.566, 15.148], [4.113, 11.085, 15.161], [5.682, 1.637, 15.184], [4.896, 6.359, 15.175], [6.462, 9.888, 15.146], [8.052, 0.473, 15.203], [7.265, 5.193, 15.193], [0.181, 8.73, 15.194], [3.721, 0.468, 16.595], [5.299, 4.011, 16.61], [2.94, 5.196, 16.607], [4.508, 8.728, 16.586], [6.08, -0.716, 16.598], [7.651, 2.828, 16.607], [6.864, 7.545, 16.603], [8.438, 11.083, 16.593], [1.37, 1.657, 16.606], [0.586, 6.378, 16.606], [2.151, 9.913, 16.593], [5.686, 1.645, 17.935], [7.263, 5.188, 17.946], [4.905, 6.365, 17.933], [6.473, 9.901, 17.926], [8.047, 0.469, 17.942], [0.974, 4.007, 17.946], [0.182, 8.724, 17.941], [1.754, -0.708, 17.917], [3.334, 2.829, 17.931], [2.544, 7.55, 17.924], [4.114, 11.084, 17.922], [3.723, 0.478, 19.259], [5.299, 4.012, 19.274], [2.942, 5.193, 19.272], [4.507, 8.727, 19.255], [6.082, -0.703, 19.259], [7.652, 2.829, 19.275], [6.864, 7.546, 19.266], [8.438, 11.082, 19.261], [1.362, 1.652, 19.271], [0.576, 6.366, 19.27], [2.149, 9.906, 19.259], [5.69, 1.654, 20.7], [7.258, 5.188, 20.708], [4.911, 6.377, 20.706], [6.473, 9.906, 20.682], [8.036, 0.457, 20.712], [0.97, 4.013, 20.696], [0.176, 8.714, 20.699], [1.757, -0.708, 20.673], [3.335, 2.836, 20.7], [2.542, 7.548, 20.678], [4.124, 11.098, 20.672]]}, "structure_relaxed_in_r2scan": {"lattice_angstrom": [[8.647, 0.0, 0.0], [0.0, 12.971, 0.0], [1.453, -4.444, 37.511]], "species": ["V", "V", "V", "V", "V", "V", "V", "V", "V", "V", "V", "Pd", "Pd", "Pd", "Pd", "Pd", "Pd", "Pd", "Pd", "Pd", "Pd", "Pd", "Pd", "Zn", "Pd", "Zn", "Zn", "Pd", "Pd", "Pd", "Pd", "Pd", "Pd", "Zn", "Zn", "Zn", "Pd", "Pd", "Pd", "Pd", "Te", "Te", "Te", "Te", "Te", "Te", "Zn", "Zn", "Zn", "Zn", "Zn", "Zn", "Te", "Te", "Te", "Te", "Te", "Te", "Zn", "Zn", "Zn", "Zn", "Zn", "Zn", "Te", "Te", "Te", "Te", "Te", "Te", "Zn", "Zn", "Zn", "Zn", "Zn", "Zn", "Te", "Te", "Te", "Te", "Te", "Te", "Zn", "Zn", "Zn", "Zn", "Zn", "Zn", "Te", "Te", "Te", "Te", "Te", "Te", "Zn", "Zn", "Zn", "Zn", "Zn", "Zn", "Te", "Te", "Te", "Te", "Te", "Te", "Zn", "Zn", "Zn", "Zn", "Zn", "Zn", "Te", "Te", "Te", "Te", "Te", "Te", "Pd", "Zn", "Pd", "Zn", "Zn", "Pd", "Zn", "Zn", "Pd", "Pd", "Pd", "Pd", "Pd", "Pd", "Pd", "Pd", "Zn", "Pd", "Pd", "Pd", "Pd", "Pd", "Pd", "Pd", "Pd", "Pd", "Pd", "Pd", "V", "V", "V", "V", "V", "V", "V", "V", "V", "V", "V", "Pd", "Pd", "Pd", "Pd", "Pd", "Pd", "Pd", "Pd", "Pd", "Pd", "Pd", "Pd", "Pd", "Pd", "Pd", "Pd", "Pd", "Pd", "Pd", "Pd", "Pd", "Pd", "V", "V", "V", "V", "V", "V", "V", "V", "V", "V", "V", "Pd", "Pd", "Pd", "Pd", "Pd", "Pd", "Pd", "Pd", "Pd", "Pd", "Pd", "Pd", "Pd", "Pd", "Pd", "Pd", "Pd", "Pd", "Pd", "Pd", "Pd", "Pd"], "cartesian_positions_angstrom": [[8.548, 6.105, -15.544], [0.712, 1.379, -15.563], [1.488, 9.652, -15.532], [6.204, 7.285, -15.448], [3.067, 0.178, -15.483], [3.827, 8.459, -15.43], [2.288, 4.912, -15.465], [6.976, 2.557, -15.456], [4.609, 3.745, -15.448], [5.417, 11.981, -15.423], [7.76, 10.808, -15.439], [5.026, 1.384, -14.184], [2.632, 2.511, -14.181], [0.266, 3.718, -14.182], [4.253, 6.148, -14.154], [5.784, 9.624, -14.146], [1.08, 11.985, -14.182], [8.181, 8.474, -14.139], [1.836, 7.214, -14.117], [7.433, 0.275, -14.13], [3.424, 10.81, -14.119], [6.637, 5.02, -14.103], [2.213, 4.826, -12.808], [1.42, 9.562, -12.721], [7.832, 10.798, -12.763], [8.539, 6.133, -12.696], [0.67, 1.462, -12.717], [4.644, 3.733, -12.731], [2.946, 0.248, -12.759], [5.438, 12.074, -12.693], [3.75, 8.488, -12.672], [7.04, 2.527, -12.69], [6.301, 7.337, -12.583], [4.361, 6.048, -11.605], [5.61, 9.897, -11.556], [4.962, 1.466, -11.551], [3.097, 10.884, -11.326], [2.529, 2.475, -11.261], [1.964, 6.916, -11.247], [0.024, 4.097, -11.13], [6.145, 4.147, -10.34], [6.42, 12.711, -10.079], [2.247, 0.116, -9.992], [6.596, 8.21, -9.896], [2.267, 4.65, -9.802], [2.309, 8.958, -9.737], [8.616, 0.067, -8.554], [8.506, 4.369, -8.548], [4.385, 12.877, -8.423], [0.026, 8.745, -8.365], [4.515, 8.591, -8.342], [4.48, 4.239, -8.26], [4.332, 2.068, -6.854], [4.341, 6.44, -6.828], [4.347, 10.771, -6.837], [-0.031, 2.211, -6.967], [-0.011, 6.495, -6.912], [8.637, 10.916, -6.889], [6.486, 10.809, -5.35], [6.486, 2.162, -5.35], [6.486, 6.486, -5.35], [2.162, 10.809, -5.35], [2.162, 2.162, -5.35], [2.162, 6.486, -5.35], [6.486, 12.971, -3.822], [6.486, 4.324, -3.822], [6.486, 8.647, -3.822], [2.162, 12.971, -3.822], [2.162, 4.324, -3.822], [2.162, 8.647, -3.822], [0.0, 8.647, -2.293], [0.0, 0.0, -2.293], [0.0, 4.324, -2.293], [4.324, 8.647, -2.293], [4.324, 0.0, -2.293], [4.324, 4.324, -2.293], [0.0, 10.809, -0.764], [0.0, 2.162, -0.764], [0.0, 6.486, -0.764], [4.324, 10.809, -0.764], [4.324, 2.162, -0.764], [4.324, 6.486, -0.764], [2.162, 6.486, 0.764], [2.162, 10.809, 0.764], [2.162, 2.162, 0.764], [6.486, 6.486, 0.764], [6.486, 10.809, 0.764], [6.486, 2.162, 0.764], [2.162, 8.647, 2.293], [2.162, 12.971, 2.293], [2.162, 4.324, 2.293], [6.486, 8.647, 2.293], [6.486, 12.971, 2.293], [6.486, 4.324, 2.293], [4.324, 4.324, 3.822], [4.324, 8.647, 3.822], [4.324, 0.0, 3.822], [8.647, 4.324, 3.822], [8.647, 8.647, 3.822], [8.647, 0.0, 3.822], [4.324, 6.486, 5.35], [4.324, 10.809, 5.35], [4.324, 2.162, 5.35], [8.647, 6.486, 5.35], [8.647, 10.809, 5.35], [8.647, 2.162, 5.35], [6.472, 2.099, 6.888], [6.489, 6.494, 6.868], [6.496, 10.758, 6.852], [2.162, 2.133, 6.876], [2.175, 6.573, 6.883], [2.162, 10.874, 6.894], [6.478, 8.586, 8.457], [1.958, 4.375, 8.381], [2.38, 8.752, 8.454], [6.331, 12.858, 8.371], [6.445, 4.298, 8.401], [2.224, 0.064, 8.539], [0.11, 8.729, 9.711], [4.874, 6.184, 9.972], [-0.101, 0.041, 9.755], [4.136, 11.206, 9.962], [3.5, 2.855, 9.998], [8.534, 4.364, 10.036], [7.491, 2.238, 10.84], [8.422, 10.916, 11.09], [5.552, 3.928, 10.951], [2.759, 5.196, 10.938], [2.153, 9.869, 11.086], [6.182, -0.666, 11.044], [6.796, 7.547, 11.126], [1.339, 1.784, 11.161], [4.45, 8.676, 10.261], [3.697, 0.523, 10.996], [0.563, 6.567, 11.085], [2.564, 7.523, 12.463], [1.709, -0.769, 12.433], [5.698, 1.677, 12.531], [4.863, 6.284, 12.516], [3.388, 2.927, 12.536], [0.939, 4.013, 12.545], [4.113, 11.093, 12.502], [7.32, 5.251, 12.499], [6.435, 9.915, 12.46], [0.17, 8.722, 12.543], [8.072, 0.452, 12.573], [3.708, 0.473, 13.78], [1.397, 1.678, 13.809], [2.154, 9.9, 13.796], [4.504, 8.714, 13.845], [6.83, 7.54, 13.807], [6.077, -0.704, 13.821], [2.894, 5.2, 13.831], [5.349, 4.021, 13.836], [8.418, 11.069, 13.898], [7.648, 2.808, 13.888], [0.584, 6.393, 13.914], [1.756, -0.698, 15.134], [3.338, 2.833, 15.186], [0.976, 4.004, 15.202], [2.544, 7.56, 15.162], [4.111, 11.081, 15.155], [5.68, 1.64, 15.189], [4.894, 6.368, 15.175], [6.464, 9.895, 15.156], [8.045, 0.478, 15.209], [7.262, 5.194, 15.181], [0.179, 8.729, 15.196], [3.716, 0.458, 16.587], [5.296, 4.018, 16.603], [2.939, 5.195, 16.6], [4.504, 8.731, 16.579], [6.073, -0.718, 16.594], [7.649, 2.83, 16.592], [6.858, 7.545, 16.6], [8.437, 11.085, 16.582], [1.371, 1.648, 16.607], [0.582, 6.374, 16.592], [2.151, 9.916, 16.594], [5.685, 1.65, 17.932], [7.26, 5.191, 17.948], [4.9, 6.368, 17.936], [6.471, 9.904, 17.936], [8.044, 0.47, 17.944], [0.97, 4.006, 17.938], [0.181, 8.722, 17.941], [1.755, -0.704, 17.924], [3.333, 2.83, 17.932], [2.54, 7.554, 17.928], [4.118, 11.088, 17.928], [3.728, 0.482, 19.262], [5.296, 4.011, 19.281], [2.939, 5.189, 19.279], [4.509, 8.725, 19.257], [6.086, -0.698, 19.267], [7.649, 2.827, 19.276], [6.863, 7.545, 19.276], [8.437, 11.081, 19.266], [1.362, 1.654, 19.291], [0.57, 6.363, 19.27], [2.148, 9.904, 19.277], [5.689, 1.656, 20.7], [7.258, 5.184, 20.704], [4.905, 6.376, 20.705], [6.474, 9.905, 20.676], [8.04, 0.457, 20.72], [0.972, 4.014, 20.695], [0.177, 8.711, 20.701], [1.758, -0.704, 20.671], [3.33, 2.84, 20.705], [2.54, 7.545, 20.665], [4.122, 11.096, 20.668]]}}, {"contact_face": "(011)", "contact_strains_percent": [6.0, -4.8], "area_angstrom2": 37.4, "formula": "Pd23Te15V9Zn17", "electron_barrier_eV": 1.1, "hole_barrier_eV": 0.85, "interface_energy_J_per_m2": 0.71, "rough_electron_barriers_at_the_semiconductors_upper_and_lower_faces_from_the_field_in_its_middle_eV": [1.21, 1.0], "k_mesh": [4, 4, 1], "largest_force_eV_per_angstrom": 0.069, "relaxation_settled": true, "thickest_mixed_layer_angstrom": 0.0, "contact_atoms": 32, "contact_atoms_over_3.6_angstrom_from_the_semiconductors": 16, "structure_from_the_learned_potential": {"lattice_angstrom": [[4.324, 4.324, 0.0], [-4.324, 4.324, 0.0], [-2.193, -0.791, 35.388]], "species": ["V", "V", "V", "Pd", "Pd", "Pd", "Pd", "Pd", "Pd", "Zn", "Zn", "Zn", "Te", "Te", "Zn", "Zn", "Te", "Te", "Zn", "Zn", "Te", "Te", "Zn", "Zn", "Te", "Te", "Zn", "Zn", "Te", "Te", "Zn", "Zn", "Te", "Te", "Zn", "Zn", "Te", "Te", "Zn", "Zn", "Te", "Pd", "Pd", "Pd", "Pd", "Pd", "V", "V", "V", "Pd", "Pd", "Pd", "Pd", "Pd", "Pd", "V", "V", "V", "Pd", "Pd", "Pd", "Pd", "Pd", "Pd"], "cartesian_positions_angstrom": [[2.184, 5.503, -15.026], [0.756, 1.175, -14.981], [-0.702, 5.499, -14.98], [2.188, 3.115, -13.979], [-0.699, 3.1, -13.947], [0.756, 7.424, -13.946], [-0.686, 0.729, -12.675], [0.74, 5.054, -12.668], [-2.134, 5.059, -12.643], [-0.698, 6.96, -11.836], [0.749, 2.634, -11.834], [-2.133, 2.601, -11.747], [2.164, 4.363, -10.072], [-2.158, 4.445, -9.899], [0.005, 4.318, -8.402], [-4.321, 4.318, -8.403], [-0.003, 2.16, -6.888], [0.005, 6.485, -6.888], [2.162, 6.486, -5.35], [2.162, 2.162, -5.35], [-2.162, 4.324, -3.822], [2.162, 4.324, -3.822], [4.324, 4.324, -2.293], [0.0, 4.324, -2.293], [0.0, 2.162, -0.764], [0.0, 6.486, -0.764], [2.162, 6.486, 0.764], [2.162, 2.162, 0.764], [-2.162, 4.324, 2.293], [2.162, 4.324, 2.293], [4.324, 4.324, 3.822], [0.0, 4.324, 3.822], [0.0, 2.162, 5.35], [0.0, 6.486, 5.35], [2.141, 6.487, 6.865], [2.183, 2.164, 6.867], [-2.21, 4.324, 8.415], [2.204, 4.326, 8.418], [-0.003, 3.987, 9.846], [0.0, 0.546, 10.062], [-0.003, 6.551, 11.18], [1.401, 2.304, 11.228], [-1.407, 2.304, 11.223], [2.88, 4.255, 12.45], [-2.888, 4.253, 12.452], [-0.005, 4.277, 12.484], [-0.007, 1.876, 13.504], [-1.513, 6.182, 13.612], [1.501, 6.181, 13.614], [-0.004, 8.084, 14.703], [-1.444, 3.766, 14.709], [1.438, 3.765, 14.709], [-0.004, 5.735, 15.847], [2.885, 5.736, 15.848], [-2.892, 5.736, 15.848], [-0.004, 3.303, 16.96], [2.886, 3.308, 16.961], [-2.897, 3.308, 16.961], [-0.003, 0.873, 18.111], [-1.444, 5.195, 18.096], [1.437, 5.195, 18.096], [-0.004, 7.167, 19.217], [-1.456, 2.847, 19.208], [1.45, 2.848, 19.21]]}, "structure_relaxed_in_r2scan": {"lattice_angstrom": [[4.324, 4.324, 0.0], [-4.324, 4.324, 0.0], [-2.185, -0.802, 35.406]], "species": ["V", "V", "V", "Pd", "Pd", "Pd", "Pd", "Pd", "Pd", "Zn", "Zn", "Zn", "Te", "Te", "Zn", "Zn", "Te", "Te", "Zn", "Zn", "Te", "Te", "Zn", "Zn", "Te", "Te", "Zn", "Zn", "Te", "Te", "Zn", "Zn", "Te", "Te", "Zn", "Zn", "Te", "Te", "Zn", "Zn", "Te", "Pd", "Pd", "Pd", "Pd", "Pd", "V", "V", "V", "Pd", "Pd", "Pd", "Pd", "Pd", "Pd", "V", "V", "V", "Pd", "Pd", "Pd", "Pd", "Pd", "Pd"], "cartesian_positions_angstrom": [[2.178, 5.493, -15.003], [0.662, 1.168, -14.982], [-0.618, 5.492, -14.98], [2.181, 3.102, -13.991], [-0.708, 3.112, -13.914], [0.749, 7.437, -13.913], [-0.703, 0.73, -12.653], [0.742, 5.054, -12.652], [-2.142, 5.055, -12.623], [-0.725, 6.959, -11.842], [0.764, 2.634, -11.84], [-2.142, 2.597, -11.73], [2.167, 4.39, -10.057], [-2.156, 4.457, -9.878], [0.011, 4.304, -8.4], [-4.322, 4.303, -8.401], [-0.001, 2.149, -6.881], [0.003, 6.474, -6.88], [2.162, 6.486, -5.35], [2.162, 2.162, -5.35], [-2.162, 4.324, -3.822], [2.162, 4.324, -3.822], [4.324, 4.324, -2.293], [0.0, 4.324, -2.293], [0.0, 2.162, -0.764], [0.0, 6.486, -0.764], [2.162, 6.486, 0.764], [2.162, 2.162, 0.764], [-2.162, 4.324, 2.293], [2.162, 4.324, 2.293], [4.324, 4.324, 3.822], [0.0, 4.324, 3.822], [0.0, 2.162, 5.35], [0.0, 6.486, 5.35], [2.136, 6.492, 6.871], [2.188, 2.168, 6.872], [-2.205, 4.331, 8.408], [2.204, 4.331, 8.408], [-0.0, 4.042, 9.882], [-0.001, 0.514, 10.071], [-0.001, 6.54, 11.192], [1.38, 2.312, 11.219], [-1.386, 2.313, 11.216], [2.885, 4.218, 12.429], [-2.889, 4.219, 12.43], [-0.003, 4.29, 12.537], [-0.004, 1.872, 13.488], [-1.605, 6.16, 13.629], [1.602, 6.159, 13.628], [-0.003, 8.086, 14.698], [-1.47, 3.767, 14.734], [1.465, 3.766, 14.732], [-0.002, 5.731, 15.842], [2.88, 5.738, 15.883], [-2.886, 5.738, 15.882], [-0.001, 3.312, 17.006], [2.934, 3.308, 16.992], [-2.941, 3.308, 16.992], [-0.002, 0.87, 18.133], [-1.43, 5.182, 18.102], [1.424, 5.182, 18.103], [-0.003, 7.166, 19.277], [-1.465, 2.824, 19.215], [1.459, 2.824, 19.217]]}}, {"contact_face": "(013)", "contact_strains_percent": [0.6, -2.4], "area_angstrom2": 93.5, "formula": "Pd60Te45V27Zn45", "electron_barrier_eV": 0.95, "hole_barrier_eV": 1.01, "interface_energy_J_per_m2": 1.02, "rough_electron_barriers_at_the_semiconductors_upper_and_lower_faces_from_the_field_in_its_middle_eV": [1.01, 0.9], "k_mesh": [4, 4, 1], "largest_force_eV_per_angstrom": 0.058, "relaxation_settled": true, "thickest_mixed_layer_angstrom": 0.7, "contact_atoms": 87, "contact_atoms_over_3.6_angstrom_from_the_semiconductors": 50, "structure_from_the_learned_potential": {"lattice_angstrom": [[4.324, 8.647, 0.0], [-8.647, 4.324, 0.0], [1.691, -0.082, 40.473]], "species": ["V", "Pd", "V", "Pd", "Pd", "Pd", "Pd", "V", "V", "V", "Pd", "Pd", "Pd", "Pd", "Pd", "V", "V", "V", "V", "Pd", "Pd", "V", "Pd", "Pd", "Pd", "Pd", "Pd", "Pd", "Pd", "Pd", "Pd", "Te", "Te", "Te", "Te", "Te", "Zn", "Zn", "Zn", "Zn", "Zn", "Te", "Te", "Te", "Te", "Te", "Zn", "Zn", "Zn", "Zn", "Zn", "Te", "Te", "Te", "Te", "Te", "Zn", "Zn", "Zn", "Zn", "Zn", "Te", "Te", "Te", "Te", "Te", "Zn", "Zn", "Zn", "Zn", "Zn", "Te", "Te", "Te", "Te", "Te", "Zn", "Zn", "Zn", "Zn", "Zn", "Te", "Te", "Te", "Te", "Te", "Zn", "Zn", "Zn", "Zn", "Zn", "Te", "Te", "Te", "Te", "Te", "Zn", "Zn", "Zn", "Zn", "Zn", "Te", "Te", "Te", "Te", "Te", "Zn", "Zn", "Zn", "Zn", "Zn", "Te", "Te", "Te", "Te", "Te", "Zn", "Pd", "Pd", "Pd", "Pd", "Zn", "V", "Pd", "V", "Pd", "Pd", "Zn", "Pd", "Zn", "Zn", "Pd", "Pd", "Pd", "Pd", "Pd", "Pd", "Pd", "Pd", "Pd", "Pd", "Pd", "V", "V", "V", "V", "V", "Pd", "Pd", "Pd", "Pd", "Pd", "V", "V", "V", "V", "V", "Pd", "Pd", "Pd", "Pd", "Pd", "Pd", "Pd", "Pd", "Pd", "Pd", "V", "V", "V", "V", "V", "Pd", "Pd", "Pd", "Pd", "Pd"], "cartesian_positions_angstrom": [[0.054, 2.651, -17.546], [1.121, 7.884, -17.639], [-2.64, 1.773, -17.558], [-5.487, 10.419, -17.595], [3.712, 8.762, -17.628], [-1.47, 6.981, -17.612], [-4.029, 6.123, -17.596], [-3.46, 8.702, -17.571], [-6.037, 7.854, -17.54], [-0.924, 9.551, -17.555], [-2.865, 11.277, -17.575], [-6.626, 5.269, -17.564], [-4.587, 3.458, -17.531], [0.571, 5.18, -17.51], [-1.972, 4.279, -17.418], [0.071, 6.789, -15.566], [-7.869, 4.094, -15.498], [2.712, 7.62, -15.476], [-5.005, 5.022, -15.447], [-4.547, 7.594, -15.396], [-1.083, 1.561, -15.397], [-2.56, 5.863, -15.43], [-3.966, 10.185, -15.382], [-7.122, 6.686, -15.354], [0.665, 9.275, -15.37], [-1.929, 8.423, -15.348], [2.054, 5.095, -15.257], [-1.436, 11.193, -15.183], [-3.127, 3.35, -15.137], [-0.543, 4.308, -14.881], [-6.66, 4.566, -13.34], [-4.277, 6.283, -13.061], [-4.474, 11.286, -13.063], [0.14, 10.516, -13.042], [0.026, 2.326, -12.992], [-0.063, 6.277, -13.012], [-2.115, 10.906, -11.649], [2.086, 6.511, -11.446], [-2.167, 6.442, -11.426], [-6.452, 6.516, -11.408], [-2.111, 2.146, -11.417], [-2.2, 8.701, -10.066], [-6.438, 8.677, -9.948], [-6.457, 4.313, -9.928], [-2.157, 4.302, -9.906], [2.143, 8.643, -9.903], [-0.068, 8.662, -8.434], [-4.276, 8.66, -8.41], [0.027, 4.326, -8.396], [-4.319, 12.956, -8.389], [-4.31, 4.319, -8.36], [-0.009, 10.796, -6.884], [-4.319, 6.502, -6.893], [-4.316, 10.803, -6.883], [0.007, 2.159, -6.896], [-0.008, 6.5, -6.908], [2.162, 6.486, -5.35], [-2.162, 2.162, -5.35], [-2.162, 6.486, -5.35], [-2.162, 10.809, -5.35], [-6.486, 6.486, -5.35], [2.162, 8.647, -3.822], [-2.162, 4.324, -3.822], [-2.162, 8.647, -3.822], [-6.486, 4.324, -3.822], [-6.486, 8.647, -3.822], [-4.324, 8.647, -2.293], [0.0, 0.0, -2.293], [0.0, 4.324, -2.293], [0.0, 8.647, -2.293], [-4.324, 4.324, -2.293], [-4.324, 10.809, -0.764], [0.0, 2.162, -0.764], [0.0, 6.486, -0.764], [0.0, 10.809, -0.764], [-4.324, 6.486, -0.764], [-2.162, 6.486, 0.764], [-2.162, 10.809, 0.764], [-6.486, 6.486, 0.764], [2.162, 6.486, 0.764], [-2.162, 2.162, 0.764], [-2.162, 8.647, 2.293], [-6.486, 4.324, 2.293], [-6.486, 8.647, 2.293], [2.162, 8.647, 2.293], [-2.162, 4.324, 2.293], [0.0, 4.324, 3.822], [0.0, 8.647, 3.822], [-4.324, 4.324, 3.822], [-4.324, 8.647, 3.822], [-8.647, 4.324, 3.822], [0.0, 6.486, 5.35], [0.0, 10.809, 5.35], [-4.324, 6.486, 5.35], [-4.324, 10.809, 5.35], [0.0, 2.162, 5.35], [-6.49, 6.458, 6.864], [2.159, 6.449, 6.844], [-2.164, 2.202, 6.875], [-2.161, 6.485, 6.859], [-2.153, 10.818, 6.877], [2.18, 8.625, 8.331], [2.098, 4.296, 8.391], [-2.15, 8.639, 8.414], [-6.453, 4.323, 8.445], [-2.13, 4.371, 8.445], [-4.381, 8.614, 9.852], [0.067, 8.58, 9.882], [-8.655, 4.337, 9.895], [-4.283, 4.409, 9.976], [0.016, 4.312, 10.049], [-4.561, 10.788, 11.384], [-0.324, 2.109, 11.424], [-4.134, 2.134, 11.433], [-4.347, 6.587, 11.561], [0.135, 6.514, 11.607], [-2.215, 9.804, 11.85], [-2.194, 1.281, 13.482], [-3.153, 8.15, 13.623], [-0.561, 9.184, 13.718], [0.539, 2.165, 13.834], [-5.76, 7.555, 13.863], [1.34, 7.482, 13.965], [-5.192, 10.14, 14.01], [-1.029, 6.702, 14.026], [-4.266, 3.18, 14.069], [0.917, 4.883, 14.076], [-3.614, 5.656, 14.104], [-1.632, 3.981, 14.101], [4.042, 8.393, 14.098], [-6.272, 4.824, 14.12], [-2.618, 10.977, 14.115], [0.904, 9.309, 16.037], [-4.3, 7.54, 16.13], [-1.723, 8.421, 16.084], [-0.852, 1.524, 16.146], [2.909, 7.448, 16.187], [-6.87, 6.678, 16.204], [0.349, 6.594, 16.187], [-2.205, 5.716, 16.22], [-4.818, 4.827, 16.243], [-7.449, 3.975, 16.256], [-1.123, 10.931, 16.23], [2.355, 4.897, 16.274], [-2.812, 3.177, 16.271], [-0.207, 4.022, 16.292], [-3.769, 10.055, 16.257], [-3.886, 1.994, 18.375], [-1.285, 2.856, 18.443], [-2.167, 9.786, 18.38], [1.306, 3.715, 18.457], [-4.755, 8.904, 18.421], [-5.317, 6.357, 18.397], [-2.737, 7.235, 18.357], [-7.942, 5.499, 18.374], [-0.171, 8.101, 18.323], [2.414, 8.957, 18.347], [1.848, 6.381, 18.479], [-4.218, 11.569, 18.482], [-0.727, 5.516, 18.495], [-5.924, 3.792, 18.501], [-3.315, 4.656, 18.506], [1.319, 7.948, 20.556], [3.919, 8.815, 20.553], [-1.261, 7.086, 20.564], [-6.435, 5.348, 20.592], [-3.84, 6.21, 20.599], [-4.417, 3.641, 20.696], [-1.807, 4.498, 20.731], [-2.724, 11.415, 20.68], [0.746, 5.356, 20.716], [-5.326, 10.542, 20.685], [-5.877, 7.989, 20.756], [-3.292, 8.863, 20.72], [0.172, 2.802, 20.79], [-0.709, 9.742, 20.704], [-2.44, 1.941, 20.739]]}, "structure_relaxed_in_r2scan": {"lattice_angstrom": [[4.324, 8.647, 0.0], [-8.647, 4.324, 0.0], [1.696, -0.102, 40.481]], "species": ["V", "Pd", "V", "Pd", "Pd", "Pd", "Pd", "V", "V", "V", "Pd", "Pd", "Pd", "Pd", "Pd", "V", "V", "V", "V", "Pd", "Pd", "V", "Pd", "Pd", "Pd", "Pd", "Pd", "Pd", "Pd", "Pd", "Pd", "Te", "Te", "Te", "Te", "Te", "Zn", "Zn", "Zn", "Zn", "Zn", "Te", "Te", "Te", "Te", "Te", "Zn", "Zn", "Zn", "Zn", "Zn", "Te", "Te", "Te", "Te", "Te", "Zn", "Zn", "Zn", "Zn", "Zn", "Te", "Te", "Te", "Te", "Te", "Zn", "Zn", "Zn", "Zn", "Zn", "Te", "Te", "Te", "Te", "Te", "Zn", "Zn", "Zn", "Zn", "Zn", "Te", "Te", "Te", "Te", "Te", "Zn", "Zn", "Zn", "Zn", "Zn", "Te", "Te", "Te", "Te", "Te", "Zn", "Zn", "Zn", "Zn", "Zn", "Te", "Te", "Te", "Te", "Te", "Zn", "Zn", "Zn", "Zn", "Zn", "Te", "Te", "Te", "Te", "Te", "Zn", "Pd", "Pd", "Pd", "Pd", "Zn", "V", "Pd", "V", "Pd", "Pd", "Zn", "Pd", "Zn", "Zn", "Pd", "Pd", "Pd", "Pd", "Pd", "Pd", "Pd", "Pd", "Pd", "Pd", "Pd", "V", "V", "V", "V", "V", "Pd", "Pd", "Pd", "Pd", "Pd", "V", "V", "V", "V", "V", "Pd", "Pd", "Pd", "Pd", "Pd", "Pd", "Pd", "Pd", "Pd", "Pd", "V", "V", "V", "V", "V", "Pd", "Pd", "Pd", "Pd", "Pd"], "cartesian_positions_angstrom": [[0.053, 2.66, -17.571], [1.122, 7.892, -17.617], [-2.648, 1.777, -17.568], [-5.489, 10.432, -17.582], [3.711, 8.772, -17.635], [-1.466, 6.977, -17.623], [-4.027, 6.132, -17.599], [-3.455, 8.705, -17.593], [-6.039, 7.864, -17.549], [-0.924, 9.556, -17.566], [-2.872, 11.289, -17.56], [-6.634, 5.284, -17.585], [-4.598, 3.474, -17.523], [0.574, 5.194, -17.486], [-1.984, 4.286, -17.375], [0.086, 6.803, -15.569], [-7.849, 4.1, -15.497], [2.771, 7.619, -15.471], [-5.048, 5.014, -15.46], [-4.541, 7.577, -15.38], [-1.09, 1.584, -15.416], [-2.596, 5.858, -15.424], [-3.97, 10.167, -15.373], [-7.128, 6.686, -15.356], [0.669, 9.254, -15.34], [-1.924, 8.4, -15.371], [2.068, 5.108, -15.21], [-1.43, 11.152, -15.187], [-3.148, 3.35, -15.087], [-0.543, 4.331, -14.902], [-6.634, 4.545, -13.311], [-4.292, 6.283, -13.063], [-4.489, 11.28, -13.074], [0.133, 10.493, -13.034], [0.027, 2.319, -13.024], [-0.078, 6.27, -13.015], [-2.118, 10.941, -11.681], [2.063, 6.489, -11.464], [-2.179, 6.441, -11.438], [-6.48, 6.51, -11.427], [-2.096, 2.146, -11.438], [-2.194, 8.712, -10.068], [-6.445, 8.666, -9.93], [-6.467, 4.316, -9.908], [-2.16, 4.303, -9.902], [2.143, 8.634, -9.907], [-0.068, 8.663, -8.453], [-4.27, 8.657, -8.427], [0.021, 4.326, -8.404], [-4.329, 12.953, -8.397], [-4.312, 4.318, -8.369], [-0.008, 10.795, -6.874], [-4.317, 6.501, -6.882], [-4.317, 10.798, -6.872], [0.005, 2.159, -6.884], [-0.008, 6.502, -6.898], [2.162, 6.486, -5.35], [-2.162, 2.162, -5.35], [-2.162, 6.486, -5.35], [-2.162, 10.809, -5.35], [-6.486, 6.486, -5.35], [2.162, 8.647, -3.822], [-2.162, 4.324, -3.822], [-2.162, 8.647, -3.822], [-6.486, 4.324, -3.822], [-6.486, 8.647, -3.822], [-4.324, 8.647, -2.293], [0.0, 0.0, -2.293], [0.0, 4.324, -2.293], [0.0, 8.647, -2.293], [-4.324, 4.324, -2.293], [-4.324, 10.809, -0.764], [0.0, 2.162, -0.764], [0.0, 6.486, -0.764], [0.0, 10.809, -0.764], [-4.324, 6.486, -0.764], [-2.162, 6.486, 0.764], [-2.162, 10.809, 0.764], [-6.486, 6.486, 0.764], [2.162, 6.486, 0.764], [-2.162, 2.162, 0.764], [-2.162, 8.647, 2.293], [-6.486, 4.324, 2.293], [-6.486, 8.647, 2.293], [2.162, 8.647, 2.293], [-2.162, 4.324, 2.293], [0.0, 4.324, 3.822], [0.0, 8.647, 3.822], [-4.324, 4.324, 3.822], [-4.324, 8.647, 3.822], [-8.647, 4.324, 3.822], [0.0, 6.486, 5.35], [0.0, 10.809, 5.35], [-4.324, 6.486, 5.35], [-4.324, 10.809, 5.35], [0.0, 2.162, 5.35], [-6.492, 6.462, 6.877], [2.158, 6.45, 6.856], [-2.164, 2.203, 6.889], [-2.161, 6.485, 6.871], [-2.153, 10.823, 6.894], [2.184, 8.624, 8.326], [2.107, 4.299, 8.394], [-2.151, 8.643, 8.413], [-6.452, 4.332, 8.445], [-2.129, 4.372, 8.436], [-4.378, 8.629, 9.878], [0.078, 8.585, 9.893], [-8.651, 4.337, 9.905], [-4.276, 4.429, 9.99], [0.015, 4.309, 10.055], [-4.549, 10.81, 11.412], [-0.35, 2.099, 11.416], [-4.146, 2.156, 11.419], [-4.337, 6.605, 11.571], [0.145, 6.519, 11.608], [-2.224, 9.768, 11.85], [-2.196, 1.292, 13.448], [-3.132, 8.133, 13.618], [-0.549, 9.209, 13.672], [0.544, 2.172, 13.802], [-5.754, 7.576, 13.888], [1.315, 7.482, 13.972], [-5.205, 10.157, 14.008], [-1.0, 6.71, 14.03], [-4.246, 3.178, 14.051], [0.899, 4.884, 14.1], [-3.619, 5.655, 14.118], [-1.618, 3.982, 14.108], [4.046, 8.401, 14.113], [-6.262, 4.824, 14.133], [-2.624, 10.973, 14.086], [0.904, 9.314, 16.001], [-4.293, 7.538, 16.119], [-1.723, 8.434, 16.044], [-0.858, 1.525, 16.123], [2.895, 7.444, 16.197], [-6.879, 6.679, 16.187], [0.338, 6.604, 16.191], [-2.203, 5.725, 16.225], [-4.816, 4.824, 16.25], [-7.463, 3.977, 16.257], [-1.137, 10.937, 16.224], [2.368, 4.89, 16.279], [-2.813, 3.186, 16.296], [-0.202, 4.02, 16.305], [-3.78, 10.056, 16.268], [-3.884, 1.976, 18.355], [-1.283, 2.829, 18.444], [-2.162, 9.766, 18.37], [1.312, 3.69, 18.461], [-4.745, 8.876, 18.419], [-5.318, 6.346, 18.388], [-2.706, 7.225, 18.341], [-7.946, 5.486, 18.358], [-0.165, 8.085, 18.325], [2.409, 8.936, 18.35], [1.849, 6.354, 18.478], [-4.219, 11.546, 18.477], [-0.72, 5.49, 18.492], [-5.921, 3.772, 18.492], [-3.309, 4.639, 18.502], [1.322, 7.936, 20.574], [3.914, 8.815, 20.556], [-1.261, 7.08, 20.565], [-6.442, 5.352, 20.589], [-3.84, 6.212, 20.596], [-4.425, 3.646, 20.704], [-1.816, 4.501, 20.739], [-2.725, 11.419, 20.688], [0.751, 5.356, 20.733], [-5.321, 10.544, 20.692], [-5.879, 7.997, 20.764], [-3.291, 8.868, 20.717], [0.159, 2.813, 20.803], [-0.711, 9.744, 20.702], [-2.451, 1.941, 20.738]]}}], "notes_on_the_results": {"notes": ["in 1 of its 4 cells the two crystals have mixed, so the interface isn't abrupt: the barrier there is that of the mixed layer found, and not of the contact's own crystal and face, and the interface energy includes the heat of that reaction, as far as this thin cell and short search let it go", "the search could add or remove atoms at the chemical potentials given, as if from a reservoir, and the interface energy includes what that gained; had the two crystals been their only source, with pure elements left over, the same cells would give 1.11 J/m², or less if those elements reacted in turn", "the calculated gap is 0.2 to 0.4 eV narrower than the measured one"]}, "run_times": ["structure search with the learned potential PET-MAD, 5 runs (64 to 212 atoms): 304 to 979 s each on 16 vCPUs (AMD EPYC, Intel Xeon).", "r²SCAN relaxation in our DFT code, 3 runs (177 to 212 atoms): 300 to 343 s each on 60 vCPUs (Intel Xeon).", "r²SCAN single point in our DFT code (195 atoms): 623 s on 60 vCPUs (AMD EPYC).", "r²SCAN single point in our DFT code, 2 runs (177 to 212 atoms): 252 to 348 s each on 60 vCPUs (Intel Xeon).", "r²SCAN relaxation in our DFT code (64 atoms): 51 s on 16 vCPUs (AMD EPYC).", "r²SCAN single point in our DFT code (64 atoms): 51 s on 16 vCPUs (AMD EPYC)."]}